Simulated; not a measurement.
{"material": "ZrO2 with Al on 3.12% of the cation sites, Ga on 3.12% of the cation sites and compensating vacancies on 1.56% of the O sites, stress-free", "series": ["ZrO2 with 1 X on cation sites, 1 Ga on cation sites and 1 anion vacancy, in a cell of 32 formula units, stress-free: the element X changes", "ZrO2 with 1 Al on cation sites, 1 X on cation sites and 1 anion vacancy, in a cell of 32 formula units, stress-free: the element X changes", "Fluorite oxides with 1 Al on cation sites, 1 Ga on cation sites and 1 anion vacancy, in a cell of 32 formula units, stress-free: the host changes", "ZrO2 with n Al on cation sites, n Ga on cation sites and n anion vacancies, in a cell of 32 formula units, stress-free: the number n changes"], "method": "Plane-wave PAW DFT in our DFT code, with static nuclei, in a neutral periodic cell of 32 formula units, Zr30AlGaO63. Structures were searched with the learned potential PET-MAD, which also proposed the steps, and relaxed on r²SCAN+rVV10's forces at the k-point (¼, ¼, ¼). Values in r²SCAN, PBEsol and LDA are each relaxed again in that functional, on its own lattice, and HSE06's are single points on the r²SCAN+rVV10 structures. Energies, gaps and charges are taken on four k-points that include Γ, after a search for lower electronic states, which also tries spin in the main method, and in the others if the gap is narrow. A gap is between the last filled and the first empty level there, a defect's included. The smooth cutoff is centred at 570 eV, or 510 eV in HSE06. The cell's edges are free and its angles held, but for the monoclinic phase's own. The polar phase's long axis is a, its polar and spacer layers alternate along b, and its polar axis is c. Space groups are those of the pure oxides. Each phase was tested for a plateau by relaxing its atoms further, towards 0.001 eV/Å, and then its cell if they moved, and any fall of over 0.5 meV per formula unit was kept. The cations are in one fixed quasi-random arrangement. Coordinations are Hoppe's effective ones, with their weighted bond lengths. PET-MAD tried each compensating vacancy or guest anion on each site in turn, separately in each stress-free phase. The search for the tetragonal phase leans against forms in which Hf and Zr lose their eighth bond, and of two searches for a sevenfold phase, one that keeps it whole is preferred to one that half collapses. Two cells' levels are lined up by the mean electrostatic potential at their O atoms. There is no vibrational, surface or interface energy.", "known_errors": ["The checks against measurements give mean differences, for r²SCAN+rVV10 unless another method is named. Our marks were set beforehand. A value's is in brackets, and changes between compositions or stresses have to be within 50% of their size, with 80% going the right way.", "The polar phase's lattice constants, against measured ones of HfO2 with Ce, Y or Zr and of ZrO2: 0.6% off on 16 values (mark 1%). This met our marks.", "The HSE06 gap, against a film of Hf0.5Zr0.5O2: 6% too high on 1 value (mark 10%). This met our marks.", "The tetragonal phase's energy over the monoclinic's at 0 K, against the heats of that change in hot HfO2 and ZrO2: 28% too high on 2 values (mark 30%); the change is 98% off. This missed our marks.", "Whether the dopants with which one lab found a high remanent polarisation (Y, La, Sr, Ba, Nd, Sm and Er) favour polar over monoclinic HfO2, at 6.25%, more than those with a low one (Al, Ga, In, Mg, Co and Ni): 42 of 42 pairs go the right way. This met our marks. The order within either group wasn't tested.", "Which way HfO2's phases move with more Y, Sr, Ba, Mg or Ce, against experiment: 5 of 6 go the right way. This met our marks. The wrong one is Mg's.", "Other dopants weren't checked, nor the effects of vacancies or strain.", "VASP's r²SCAN+rVV10 differs by 6% on 23 energies (of 36 meV per formula unit on average).", "In undoped crystals, on 33 energies (of 47 meV per formula unit on average), the differences from the RPA are 6% for r²SCAN+rVV10, 33% for r²SCAN, 13% for PBEsol, 35% for LDA and 50% for HSE06.", "A doped cell's stress-free phases are searched twice, the second time harder. So a lower form may remain.", "Another quasi-random arrangement of the dopants changed 84 energies between phases by 24% on average, and 28 meV per formula unit at most."], "energy_over_the_polar_phase_meV_per_formula_unit": {"monoclinic (P2₁/c)": {"r²SCAN+rVV10": -30.7, "r²SCAN": -46.8, "PBEsol": -49.2, "LDA": -34.9, "HSE06": -61.6, "methods_agree_on_the_sign": "yes"}, "antipolar orthorhombic (Pbca)": {"r²SCAN+rVV10": 3.7, "r²SCAN": 8.4, "PBEsol": 3.5, "LDA": 1.8, "HSE06": 11.2, "methods_agree_on_the_sign": "too close to tell"}, "tetragonal (P4₂/nmc)": {"r²SCAN+rVV10": -6.2, "r²SCAN": -2.3, "PBEsol": -5.1, "LDA": -20.0, "HSE06": -0.7, "methods_agree_on_the_sign": "too close to tell"}}, "lowest_of_these": {"r²SCAN+rVV10": "monoclinic", "r²SCAN": "monoclinic", "PBEsol": "monoclinic", "LDA": "monoclinic", "HSE06": "monoclinic"}, "r²SCAN+rVV10_over_the_polar_phase_in_two_other_quasi_random_arrangements_searched_once_meV_per_formula_unit": [{"monoclinic": -30.6, "antipolar": -20.4, "tetragonal": 4.1}, {"monoclinic": -35.2, "antipolar": -2.8, "tetragonal": -13.2}], "changes": {"from": "ZrO2, stress-free", "the monoclinic (P2₁/c) phase's energy over the polar phase's, in meV per formula unit": {"r²SCAN+rVV10": 3.5, "r²SCAN": 3.6, "PBEsol": 3.5, "LDA": 4.6, "HSE06": 1.1, "methods_agree_on_the_sign": "too close to tell"}, "the antipolar orthorhombic (Pbca) phase's energy over the polar phase's, in meV per formula unit": {"r²SCAN+rVV10": 17.5, "r²SCAN": 18.4, "PBEsol": 14.7, "LDA": 15.0, "HSE06": 18.6, "methods_agree_on_the_sign": "yes"}, "the tetragonal (P4₂/nmc) phase's energy over the polar phase's, in meV per formula unit": {"r²SCAN+rVV10": -33.0, "r²SCAN": -32.7, "PBEsol": -31.1, "LDA": -30.1, "HSE06": -32.4, "methods_agree_on_the_sign": "yes"}, "the polar phase's gap, in eV": {"r²SCAN+rVV10": -0.38, "r²SCAN": -0.36, "PBEsol": -0.3, "LDA": -0.31, "HSE06": -0.38, "methods_agree_on_the_sign": "yes"}, "the polar phase's last filled and first empty levels, in eV": {"HSE06": [0.04, -0.34]}}, "phases": {"polar orthorhombic (Pca2₁)": {"search": "PET-MAD relaxed 91 starts, of which 88 kept this phase, and r²SCAN+rVV10 refined 16.", "r²SCAN+rVV10": {"a_b_c_A": [5.26, 5.047, 5.074], "volume_per_cation_site_A3": 33.67, "by_element": {"Al": {"coordination": 4.1, "bond_A": 1.846, "bader_charge_e": 2.59}, "Zr": {"coordination": 6.5, "bond_A": 2.138, "bader_charge_e": 2.69}, "Ga": {"coordination": 5.6, "bond_A": 1.999, "bader_charge_e": 2.02}, "O": {"coordination": 3.3, "bond_A": 2.122, "bader_charge_e": -1.35}}, "mean_anion_shifts_from_fluorite_A": {"tetragonal_along_a": 0.354, "polar_along_c": 0.234, "antipolar_along_c": 0.236}, "rms_shift_from_the_pure_phase_A": 0.16}, "r²SCAN": {"a_b_c_A": [5.279, 5.058, 5.087]}, "PBEsol": {"a_b_c_A": [5.245, 5.036, 5.063]}, "LDA": {"a_b_c_A": [5.194, 5.003, 5.024]}, "gap_eV": {"r²SCAN+rVV10": 4.02, "r²SCAN": 4.04, "PBEsol": 3.57, "LDA": 3.59, "HSE06": 5.14}, "lowest_sites_found": [{"what": "anion vacancy", "bonded_sites": ["Al", "Zr", "Zr"], "nearest_dopant_A": 2.1}]}, "monoclinic (P2₁/c)": {"search": "PET-MAD relaxed 91 starts, of which 90 kept this phase, and r²SCAN+rVV10 refined 13.", "r²SCAN+rVV10": {"a_b_c_A": [5.318, 5.135, 5.174], "angles_deg": [90.0, 90.0, 99.2], "volume_per_cation_site_A3": 34.87, "by_element": {"Al": {"coordination": 5.6, "bond_A": 1.952, "bader_charge_e": 2.6}, "Zr": {"coordination": 6.5, "bond_A": 2.133, "bader_charge_e": 2.68}, "Ga": {"coordination": 4.6, "bond_A": 1.954, "bader_charge_e": 1.97}, "O": {"coordination": 3.3, "bond_A": 2.123, "bader_charge_e": -1.35}}}, "r²SCAN": {"a_b_c_A": [5.341, 5.152, 5.179], "angles_deg": [90.0, 90.0, 99.3]}, "PBEsol": {"a_b_c_A": [5.302, 5.125, 5.172], "angles_deg": [90.0, 90.0, 99.5]}, "LDA": {"a_b_c_A": [5.249, 5.084, 5.139], "angles_deg": [90.0, 90.0, 99.4]}, "gap_eV": {"r²SCAN+rVV10": 4.1, "r²SCAN": 4.15, "PBEsol": 3.54, "LDA": 3.53, "HSE06": 5.18}, "last_filled_and_first_empty_levels'_shifts_from_the_polar_phase_eV": {"HSE06": [0.06, 0.1]}, "lowest_sites_found": [{"what": "anion vacancy", "bonded_sites": ["Ga", "Zr", "Zr"], "nearest_dopant_A": 2.1}]}, "antipolar orthorhombic (Pbca)": {"search": "PET-MAD relaxed 91 starts, of which 91 kept this phase, and r²SCAN+rVV10 refined 18.", "r²SCAN+rVV10": {"a_b_c_A": [5.234, 5.021, 5.079], "volume_per_cation_site_A3": 33.37, "by_element": {"Al": {"coordination": 4.9, "bond_A": 1.903, "bader_charge_e": 2.59}, "Zr": {"coordination": 6.7, "bond_A": 2.144, "bader_charge_e": 2.69}, "Ga": {"coordination": 5.0, "bond_A": 1.995, "bader_charge_e": 2.0}, "O": {"coordination": 3.3, "bond_A": 2.128, "bader_charge_e": -1.35}}}, "r²SCAN": {"a_b_c_A": [5.244, 5.035, 5.093]}, "PBEsol": {"a_b_c_A": [5.224, 5.01, 5.067]}, "LDA": {"a_b_c_A": [5.185, 4.975, 5.026]}, "gap_eV": {"r²SCAN+rVV10": 4.09, "r²SCAN": 4.12, "PBEsol": 3.57, "LDA": 3.57, "HSE06": 5.23}, "last_filled_and_first_empty_levels'_shifts_from_the_polar_phase_eV": {"HSE06": [0.0, 0.09]}, "lowest_sites_found": [{"what": "anion vacancy", "bonded_sites": ["Al", "Zr", "Zr"], "nearest_dopant_A": 2.1}]}, "tetragonal (P4₂/nmc)": {"search": "PET-MAD relaxed 91 starts, of which 91 kept this phase, and r²SCAN+rVV10 refined 18.", "r²SCAN+rVV10": {"a_b_c_A": [5.191, 5.067, 5.068], "volume_per_cation_site_A3": 33.33, "by_element": {"Al": {"coordination": 4.0, "bond_A": 1.822, "bader_charge_e": 2.59}, "Zr": {"coordination": 6.5, "bond_A": 2.145, "bader_charge_e": 2.69}, "Ga": {"coordination": 4.0, "bond_A": 1.898, "bader_charge_e": 1.98}, "O": {"coordination": 3.2, "bond_A": 2.122, "bader_charge_e": -1.35}}, "rms_shift_from_the_pure_phase_A": 0.15, "share_of_Hf_and_Zr_with_eight_bonds_of_those_that_vacancies_allow": 0.95}, "r²SCAN": {"a_b_c_A": [5.219, 5.079, 5.079]}, "PBEsol": {"a_b_c_A": [5.169, 5.056, 5.057]}, "LDA": {"a_b_c_A": [5.099, 5.018, 5.022]}, "gap_eV": {"r²SCAN+rVV10": 4.38, "r²SCAN": 4.37, "PBEsol": 3.95, "LDA": 3.99, "HSE06": 5.52}, "last_filled_and_first_empty_levels'_shifts_from_the_polar_phase_eV": {"HSE06": [-0.14, 0.24]}, "lowest_sites_found": [{"what": "anion vacancy", "bonded_sites": ["Ga", "Zr", "Zr", "Zr"], "nearest_dopant_A": 2.4}]}, "non-polar orthorhombic (Pbcn)": {"search": "PET-MAD relaxed 155 starts, of which 14 kept this phase, and r²SCAN+rVV10 refined 4.", "not_found": "In r²SCAN+rVV10 it relaxed to a structure nearer to the tetragonal phase. It ended 0.27 Å rms from the pure tetragonal phase, with 1 atom over 0.7 Å from its sites, and 9% of the way to the polar phase. That end lies at -0.3 meV per formula unit from the polar phase."}}, "r²SCAN+rVV10_structure_of_the_polar_phase": {"cell_A": [[10.519, 0.0, 0.0], [0.0, 10.094, 0.0], [0.0, 0.0, 10.148]], "fractional_positions": {"Al": "0.9997 0.0011 0.0077", "Zr": "0.0140 0.0065 0.5006; 0.9873 0.2375 0.2445; 0.9852 0.2336 0.7588; 0.0210 0.5077 0.0047; 0.0109 0.5042 0.5030; 0.9969 0.7467 0.2486; 0.9832 0.7463 0.7505; 0.2353 0.0101 0.2443; 0.2415 0.0111 0.7457; 0.2647 0.2543 0.0148; 0.2646 0.2421 0.4988; 0.2330 0.5090 0.7463; 0.2712 0.7290 0.0148; 0.2604 0.7352 0.4893; 0.5076 0.0100 0.9978; 0.5138 0.0078 0.4965; 0.4879 0.2488 0.2513; 0.4823 0.2471 0.7506; 0.5225 0.5112 0.9956; 0.5135 0.5082 0.4953; 0.4913 0.7435 0.2501; 0.4777 0.7427 0.7432; 0.7365 0.0089 0.2447; 0.7309 0.0083 0.7489; 0.7631 0.2434 0.9985; 0.7670 0.2415 0.4989; 0.7420 0.5076 0.2492; 0.7359 0.5113 0.7457; 0.7706 0.7483 0.9987; 0.7644 0.7421 0.4959", "Ga": "0.2241 0.4950 0.2668", "O": "0.1380 0.1464 0.1304; 0.1145 0.1396 0.3789; 0.1379 0.1452 0.6321; 0.0983 0.0872 0.8840; 0.0721 0.4024 0.1764; 0.1816 0.4070 0.4310; 0.0655 0.4060 0.6815; 0.1812 0.4060 0.9199; 0.1534 0.6261 0.1390; 0.1086 0.6381 0.3805; 0.1328 0.6429 0.6281; 0.1183 0.6583 0.8854; 0.0852 0.8947 0.1282; 0.1709 0.8958 0.4027; 0.0746 0.9048 0.6721; 0.3879 0.1157 0.1272; 0.3636 0.1039 0.3755; 0.3846 0.1067 0.6273; 0.3509 0.1213 0.8779; 0.3215 0.3565 0.1838; 0.4350 0.3365 0.4324; 0.3180 0.3452 0.6750; 0.4343 0.3465 0.9300; 0.4066 0.6257 0.1115; 0.3588 0.6002 0.3610; 0.3821 0.6078 0.6180; 0.3660 0.6079 0.8711; 0.3281 0.8507 0.1707; 0.4287 0.8384 0.4247; 0.3141 0.8440 0.6631; 0.3910 0.8658 0.9069; 0.6364 0.1438 0.1237; 0.6156 0.1427 0.3736; 0.6342 0.1442 0.6243; 0.6031 0.1417 0.8755; 0.5736 0.4104 0.1752; 0.6825 0.4078 0.4267; 0.5674 0.4122 0.6776; 0.6876 0.4112 0.9226; 0.6502 0.6423 0.1241; 0.6156 0.6406 0.3730; 0.6319 0.6457 0.6214; 0.6138 0.6504 0.8721; 0.5717 0.9069 0.1680; 0.6773 0.9054 0.4200; 0.5643 0.9082 0.6736; 0.6704 0.9059 0.9238; 0.8923 0.0979 0.1137; 0.8648 0.1054 0.3713; 0.8869 0.1064 0.6234; 0.8475 0.1195 0.8670; 0.8211 0.3385 0.1761; 0.9320 0.3404 0.4232; 0.8210 0.3432 0.6760; 0.9391 0.3390 0.9326; 0.8986 0.6123 0.1268; 0.8652 0.6085 0.3752; 0.8827 0.6096 0.6255; 0.8673 0.6113 0.8764; 0.8263 0.8442 0.1763; 0.9301 0.8452 0.4213; 0.8182 0.8450 0.6716; 0.9307 0.8611 0.9198"}}, "run_times": ["one phase's search with PET-MAD, and its r²SCAN+rVV10 relaxations in our DFT code, 20 runs (95 atoms): 278 to 3,626 s each on 8 vCPUs (AMD EPYC, Intel Xeon).", "tighter r²SCAN+rVV10 relaxations of the phases in our DFT code, 12 runs (95 atoms): 44 to 384 s each on 8 vCPUs (AMD EPYC, Intel Xeon).", "r²SCAN+rVV10 single points in our DFT code, with a search for lower electronic states and Bader charges (95 atoms): 2,238 s on 8 vCPUs (Intel Xeon).", "the phases, bands and saddle relaxed again in r²SCAN, in our DFT code, with steps from PET-MAD (95 atoms): 1,750 s on 8 vCPUs (Intel Xeon).", "tighter r²SCAN relaxations of the phases in our DFT code (95 atoms): 190 s on 8 vCPUs (Intel Xeon).", "r²SCAN single points in our DFT code, with a search for lower electronic states (95 atoms): 820 s on 8 vCPUs (Intel Xeon).", "the phases, bands and saddle relaxed again in PBEsol, in our DFT code, with steps from PET-MAD (95 atoms): 1,295 s on 8 vCPUs (Intel Xeon).", "tighter PBEsol relaxations of the phases in our DFT code (95 atoms): 206 s on 8 vCPUs (Intel Xeon).", "PBEsol single points in our DFT code, with a search for lower electronic states (95 atoms): 435 s on 8 vCPUs (Intel Xeon).", "the phases, bands and saddle relaxed again in LDA, in our DFT code, with steps from PET-MAD (95 atoms): 1,667 s on 8 vCPUs (Intel Xeon).", "tighter LDA relaxations of the phases in our DFT code (95 atoms): 327 s on 8 vCPUs (Intel Xeon).", "LDA single points in our DFT code, with a search for lower electronic states (95 atoms): 77 s on 8 vCPUs (AMD EPYC).", "HSE06 single points in our DFT code, with a search for lower electronic states (95 atoms): 2,551 s on 16 vCPUs (Intel Xeon).", "r²SCAN+rVV10 single points in our DFT code, with a search for lower electronic states, 2 runs (95 atoms): 329 to 664 s each on 8 vCPUs (Intel Xeon).", "HSE06 single points in our DFT code, with a search for lower electronic states (95 atoms): 12 s on one H100."]}